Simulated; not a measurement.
{"formula": "AuAlSe2", "space_group": "P4_2/m", "property": "orbital make-up of the electronic states", "method": {"name": "r²SCAN+rVV10, with Löwdin's projections of the states", "program": "our DFT code", "known_error": "In our tests on 61 crystals, our DFT code and VASP agreed within 0.05 eV on a centre and 1 point on a share nine times in ten, but another choice of orbitals often changes a share by 10 to 60% of itself, and typically moves a centre by 0.1 eV, or by 0.3 for an early metal's d and 0.7 for a metal's p."}, "notes": ["Our DFT code projects the states on free atoms' orbitals, made orthogonal by Löwdin's method, and our own script averages over energy, so counts and shares are approximate.", "A shell's centre is the mean energy of the middle 80% of its filled states, over all its element's atoms, and its marks are the means around their 10% and 90% points. Its count includes its share of the bonds, so a formally empty shell has one too.", "Energies are from the valence-band top, and states are counted down to −12 eV, or −17 for Al 3p and Se 4p. A shell may have gaps between its marks, so its centre is a mean and needn't be a level. Weight in a distant band can pull a mark far out, and the centre too.", "The shares of the highest filled and the lowest empty state are means over any states that are degenerate with them. Those within 0.3 eV can differ, since a flatter band nearby can outweigh that state.", "These states are calculated without spin–orbit coupling, which would split Au 5d and Se 4p.", "The remaining notes are on the crystal's structure and ground state.", "The gap in r²SCAN+rVV10 is typically 20 to 30% too narrow, by our tests.", "With spin–orbit coupling a gap in r²SCAN+rVV10 is usually too narrow, so it needn't be nearer the real one than the gap without."], "caution": "Some of these results are doubtful; see the notes after them.", "values": {"filled_shells": {"Au 5d": {"electrons_per_atom": 9.6, "centre_eV": -2.47, "lower_mark_eV": -4.3, "upper_mark_eV": -1.1}, "Al 3p": {"electrons_per_atom": 1.7, "centre_eV": null, "lower_mark_eV": null, "upper_mark_eV": -1.2}, "Se 4p": {"electrons_per_atom": 4.5, "centre_eV": -2.53, "lower_mark_eV": -5.1, "upper_mark_eV": -0.6}}, "shares_within_0.3_eV_of_the_valence_band_top_percent": {"Se 4p": 50, "Au 5d": 30, "Al 3p": 3, "the rest": 17}, "shares_within_0.3_eV_of_the_conduction_band_bottom_percent": {"Al 3p": 25, "Se 4p": 19, "Au 5d": 4, "the rest": 52}, "shares_of_the_highest_filled_state_percent": {"Se 4p": 50, "Au 5d": 29, "Al 3p": 2, "the rest": 19}, "shares_of_the_lowest_empty_state_percent": {"Al 3p": 28, "Se 4p": 19, "Au 5d": 5, "the rest": 48}}, "structure": {"cell": {"a": 5.921, "c": 6.271}, "sites": [["Au", "2c", 0, 0.5, 0], ["Al", "2e", 0, 0, 0.25], ["Se", "4j", 0.2571, 0.18, 0]], "relaxed_in": "r²SCAN+rVV10", "starting_structure": "a calculated one from the Open Quantum Materials Database"}, "ground_state": {"method": "r²SCAN+rVV10", "program": "our DFT code", "energy_above_hull_meV_per_atom": 66, "magnetic_order": "none"}, "notes_on_the_results": {"notes": ["Part of Al 3p lies far down, among the s bands, which pull its lower mark down to −13.0 eV, and can pull its centre too, which comes out at −5.75 eV, so neither is given as a value.", "The rest of the states lies in shells that aren't named, such as most elements' outer s, or in no orbital, as between the atoms. At the conduction-band bottom it is so large that the named shells are a poor description. Most metals' empty p shells aren't projected on, so their neighbours' counts and shares take in part of that weight.", "The remaining notes are on the crystal's structure and ground state.", "Another structure of this formula, one built by analogy with a form of AuAlTe₂, in space group Ibam, lies 65 meV per atom below the crystal."]}, "run_times": {"this_property": ["Our DFT code, r²SCAN+rVV10 single point with density of states (8 atoms, 100 k-points, 900-point k-mesh for the density of states): 17 s on 16 vCPUs (AMD EPYC)."]}}